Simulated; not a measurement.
{"formula": "BaZnInSn2", "space_group": "I-4m2", "property": "orbital make-up of the electronic states", "method": {"name": "r²SCAN, with Löwdin's projections of the states", "program": "our DFT code", "known_error": "In our tests on 61 crystals, our DFT code and VASP agreed within 0.05 eV on a centre and 1 point on a share nine times in ten, but another choice of orbitals often changes a share by 10 to 60% of itself, and typically moves a centre by 0.1 eV, or by 0.3 for an early metal's d and 0.7 for a metal's p."}, "notes": ["Our DFT code projects the states on free atoms' orbitals, made orthogonal by Löwdin's method, and our own script averages over energy, so counts and shares are approximate.", "A shell's centre is the mean energy of the middle 80% of its filled states, over all its element's atoms, and its marks are the means around their 10% and 90% points. Its count includes its share of the bonds, so a formally empty shell has one too.", "In our tests against measurement (in arXiv:1505.05245 and arXiv:2007.11150), r²SCAN put the d states of Zn and Cd 1.6 to 3.2 eV too high.", "Energies are from the Fermi level, and states are counted down to −17 eV. A shell may have gaps between its marks, so its centre is a mean and needn't be a level. Weight in a distant band can pull a mark far out, and the centre too.", "Densities of states are of both spins, and are converged to about 5%, except beside narrow peaks and in dips. Those at the Fermi level are averaged over about 0.1 eV, so beside a steep edge they take in its tail.", "The rest of the states lies in shells that aren't named, such as most elements' outer s, or in no orbital, as between the atoms. Most metals' empty p shells aren't projected on, so their neighbours' counts and shares take in part of that weight.", "The empty d shell of Ba is projected on for the shares, and not for the counts.", "The d shell of Ba is wide enough to take in part of the neighbours' states, so its weight at the Fermi level can be too high.", "These states are calculated without spin–orbit coupling, which would split Ba 5p, In 5p and Sn 5p.", "The remaining notes are on the crystal's structure and ground state.", "r²SCAN puts grey tin, the reference for Sn, about 0.1 eV per atom too far below white tin, the metal (against the real difference in Mehl et al., arXiv:2010.07168). So a metal's formation energy can be about 0.1 eV too high for each Sn atom, as our fit to measured intermetallics also finds, with a wide scatter. That changes its energy above the hull only where elemental Sn is a competing phase."], "structure": {"cell": {"a": 5.125, "c": 11.092}, "sites": [["Ba", "2a", 0, 0, 0], ["Zn", "2c", 0, 0.5, 0.25], ["In", "2d", 0, 0.5, 0.75], ["Sn", "4e", 0, 0, 0.3704]], "relaxed_in": "r²SCAN", "starting_structure": "a calculated one from the Alexandria database"}, "values": {"filled_shells": {"Ba 5p": {"electrons_per_atom": 6.0, "centre_eV": -14.69, "lower_mark_eV": -14.8, "upper_mark_eV": -14.6}, "Zn 3d": {"electrons_per_atom": 10.0, "centre_eV": -7.65, "lower_mark_eV": -7.9, "upper_mark_eV": -7.5}, "In 5s": {"electrons_per_atom": 1.3, "centre_eV": -5.95, "lower_mark_eV": -9.6, "upper_mark_eV": -1.3}, "In 5p": {"electrons_per_atom": 2.3, "centre_eV": -3.94, "lower_mark_eV": -9.0, "upper_mark_eV": -0.9}, "Sn 5s": {"electrons_per_atom": 1.5, "centre_eV": -7.88, "lower_mark_eV": -9.7, "upper_mark_eV": -3.4}, "Sn 5p": {"electrons_per_atom": 3.3, "centre_eV": -3.02, "lower_mark_eV": -6.7, "upper_mark_eV": -1.0}}, "states_at_the_fermi_level_per_eV_per_atom": 0.23, "mean_states_per_eV_per_atom_in_ranges_from_the_fermi_level": {"−1.5 to 0 eV": 0.31, "−0.3 to 0 eV": 0.22, "0 to 0.3 eV": 0.36, "0 to 1.5 eV": 0.5}, "shares_at_the_fermi_level_percent": {"Sn 5p": 30, "In 5p": 19, "Ba 5d": 18, "Sn 5s": 8, "In 5s": 8, "the rest": 16}, "states_at_the_fermi_level_per_eV_per_atom_of_its_element": {"Ba 5d": 0.22, "Zn 3d": 0.004, "In 5s": 0.09, "In 5p": 0.22, "Sn 5s": 0.047, "Sn 5p": 0.18}}, "ground_state": {"method": "r²SCAN", "program": "our DFT code", "energy_above_hull_meV_per_atom": 68, "magnetic_order": "none"}, "notes_on_the_results": {"notes": ["Within 1.5 eV of the Fermi level the density of states, per eV and atom and averaged over about 0.1 eV, is highest (0.67) at +0.40 eV. Within 1.5 eV of the Fermi level it is lowest (0.21) at −0.10 eV."]}, "run_times": {"this_property": ["Our DFT code, r²SCAN single point with density of states, 2 runs (5 atoms, 8×8×8 k-mesh, 14×14×14 k-mesh for the density of states): 88 s to 1.8 min each on 4 vCPUs (Intel Xeon).", "Of these, the runs added for the analysis of the shells (methods run: r²SCAN) used 7.2 vCPU-minutes.", "Of these, the runs added for the analysis of the Fermi level (methods run: r²SCAN) used 5.9 vCPU-minutes.", "A calculation may also rest on runs that weren't added for it."]}}